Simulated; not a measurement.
{"formula": "BiMg2VO6", "space_group": "Cmcm", "property": "orbital make-up of the electronic states", "method": {"name": "r²SCAN, with Löwdin's projections of the states", "program": "our DFT code", "known_error": "In our tests on 61 crystals, our DFT code and VASP agreed within 0.05 eV on a centre and 1 point on a share nine times in ten, but another choice of orbitals often changes a share by 10 to 60% of itself, and typically moves a centre by 0.1 eV, or by 0.3 for an early metal's d and 0.7 for a metal's p."}, "notes": ["Our DFT code projects the states on free atoms' orbitals, made orthogonal by Löwdin's method, and our own script averages over energy, so counts and shares are approximate.", "A shell's centre is the mean energy of the middle 80% of its filled states, over all its element's atoms, and its marks are the means around their 10% and 90% points. Its count includes its share of the bonds, so a formally empty shell has one too.", "What a shell has below the lowest energy that is counted, as in the 2s bands of N, O and F, is left out, so its count can be short.", "Energies are from the valence-band top, and states are counted down to −12 eV, or −17 for Bi 6s. A shell may have gaps between its marks, so its centre is a mean and needn't be a level. Weight in a distant band can pull a mark far out, and the centre too.", "The shares of the highest filled and the lowest empty state are means over any states that are degenerate with them. Those within 0.3 eV can differ, since a flatter band nearby can outweigh that state.", "The rest of the states lies in shells that aren't named, such as most elements' outer s, or in no orbital, as between the atoms. Most metals' empty p shells aren't projected on, so their neighbours' counts and shares take in part of that weight.", "These states are calculated without spin–orbit coupling, which would split Bi 6p.", "The remaining notes are on the crystal's structure and ground state.", "With spin–orbit coupling a gap in r²SCAN is usually too narrow, so it needn't be nearer the real one than the gap without."], "values": {"filled_shells": {"Bi 6s": {"electrons_per_atom": 1.7, "centre_eV": -8.04, "lower_mark_eV": -9.7, "upper_mark_eV": -1.2}, "Bi 6p": {"electrons_per_atom": 1.4, "centre_eV": -2.91, "lower_mark_eV": -4.3, "upper_mark_eV": -0.8}, "V 3d": {"electrons_per_atom": 3.0, "centre_eV": -3.17, "lower_mark_eV": -4.1, "upper_mark_eV": -2.0}, "O 2p": {"electrons_per_atom": 5.1, "centre_eV": -2.11, "lower_mark_eV": -3.9, "upper_mark_eV": -0.6}}, "shares_within_0.3_eV_of_the_valence_band_top_percent": {"O 2p": 88, "Bi 6s": 5, "Bi 6p": 4, "V 3d": 1, "the rest": 2}, "shares_within_0.3_eV_of_the_conduction_band_bottom_percent": {"V 3d": 62, "O 2p": 23, "Bi 6p": 8, "the rest": 7}, "shares_of_the_highest_filled_state_percent": {"O 2p": 99, "the rest": 1}, "shares_of_the_lowest_empty_state_percent": {"V 3d": 39, "Bi 6p": 34, "O 2p": 13, "the rest": 14}}, "structure": {"cell": {"a": 7.909, "b": 12.311, "c": 5.447}, "sites": [["Bi", "4c", 0, 0.0921, 0.25], ["Mg", "8g", 0.1918, 0.4114, 0.25], ["V", "4c", 0, 0.698, 0.25], ["O", "8e", 0.1692, 0, 0], ["O", "8f", 0, 0.3838, 0.0084], ["O", "8g", 0.1744, 0.7761, 0.25]], "relaxed_in": "r²SCAN", "starting_structure": "a calculated one from the Materials Project"}, "ground_state": {"method": "r²SCAN", "program": "our DFT code", "energy_above_hull_meV_per_atom": 6, "magnetic_order": "none"}, "notes_on_the_results": {"notes": ["The remaining notes are on the crystal's structure and ground state.", "Without spin–orbit coupling, a wide gap in r²SCAN of an oxide of Bi is typically within about 10% of the measured edge of absorption."]}, "run_times": {"this_property": ["Our DFT code, r²SCAN single point with density of states (20 atoms, 80 k-points, 810-point k-mesh for the density of states): 28 s on 16 vCPUs (AMD EPYC)."]}}